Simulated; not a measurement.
{"series": "Mo(Cp)* → Mo* + (Cp)* (Cp is cyclopentadienyl, C5H5) on Mo(110)", "what_changes": "the layer that covers the face", "about": "These values are gathered from the members' own records, and the series may have further members that aren't given here. A pair of members is compared in the methods that have both. The methods disagree on it if two put it in opposite orders, each by more than any stated margin, and it's otherwise too close to tell if one is within that margin. Signs are counted likewise. A percentage is null where the mean size is within the margin. Agreement between methods doesn't show that they're right.", "quantities": [{"quantity": "the top above the reactants, in eV", "methods_and_checks": ["Plane-wave PAW DFT. rev-vdW-DF2 made the structures and vibrations, from starts that learned potentials proposed, and r²SCAN+rVV10, optB88-vdW and RPBE are single points on those structures. optB88-vdW is close kin to rev-vdW-DF2, so their agreement shows little. RPBE has no dispersion, so it binds large fragments too weakly, to the slab and to each other. A star marks what is adsorbed. Energies are electronic, with no zero-point energy unless they say so. PET-MAD ran with D3 dispersion. A covered cell keeps its whole layer, and no barrier to getting through that is counted. Against 15 barriers of small molecules on Ru, Rh, Ir and NiAl, derived from measurements (three are those of functionals that match molecular beams, one of them RPBE), the mean absolute error was 0.41 eV (46% of the mean size) in rev-vdW-DF2, 0.50 (55%) in r²SCAN+rVV10, 0.35 (39%) in optB88-vdW and 0.16 (18%) in RPBE. On average rev-vdW-DF2 put the 7 from the gas 0.56 eV (77%) too low, the 5 splittings on the surface 0.29 eV (31%) too low and the 3 recombinations 0.28 eV (22%) too high. In rev-vdW-DF2, 29 differences between them of over 0.2 eV (0.87 on average) were 58% off, and 86% had the right sign. So rev-vdW-DF2 missed our pass mark (0.2 eV and 25%, with differences under 50% off and 85% right in sign). RPBE met it. Trends between faces are barely tested. No measured case had a halogen, a precursor or a large ligand, or was on Mo or a silicide. That check is of clean faces. Among spectators only two values were checked, water's binding among O on Ru and CO's barrier to burning among O on Rh (with 0.44 of a layer, against the measured 0.5), and the mean absolute error was 0.18 eV (20% of the mean size) in rev-vdW-DF2, 0.33 (37%) in r²SCAN+rVV10, 0.18 (21%) in optB88-vdW and 0.27 (30%) in RPBE. These are too few for a pass."], "members": [{"member": "none", "rev-vdW-DF2": 0.15, "r²SCAN+rVV10": 0.18, "optB88-vdW": 0.11, "RPBE": 0.11}, {"member": "O*, 12 in the cell, or 10.7 a nm²", "note": "Its own record lists doubts. ", "rev-vdW-DF2": 2.77, "r²SCAN+rVV10": 2.84, "optB88-vdW": 2.87, "RPBE": 3.49}], "agreement": {"margin": 0.05, "all methods but RPBE": {"on_each_member's_sign": {"agree": 2, "disagree": 0}, "on_each_pair's_order": {"agree": 1, "disagree": 0}}, "all methods": {"on_each_member's_sign": {"agree": 2, "disagree": 0}, "on_each_pair's_order": {"agree": 1, "disagree": 0}}, "r²SCAN+rVV10 against rev-vdW-DF2": {"on_each_member's_sign": {"agree": 2, "disagree": 0}, "on_each_pair's_order": {"agree": 1, "disagree": 0}, "mean_difference": 0.05, "mean_absolute_difference_as_percent_of_the_mean_size": 3.4, "mean_absolute_difference_in_changes_between_members_as_percent_of_their_mean_size": 1.5}, "optB88-vdW against rev-vdW-DF2": {"on_each_member's_sign": {"agree": 2, "disagree": 0}, "on_each_pair's_order": {"agree": 1, "disagree": 0}, "mean_difference": 0.03, "mean_absolute_difference_as_percent_of_the_mean_size": 4.8, "mean_absolute_difference_in_changes_between_members_as_percent_of_their_mean_size": 5.3}, "RPBE against rev-vdW-DF2": {"on_each_member's_sign": {"agree": 2, "disagree": 0}, "on_each_pair's_order": {"agree": 1, "disagree": 0}, "mean_difference": 0.34, "mean_absolute_difference_as_percent_of_the_mean_size": 26.0, "mean_absolute_difference_in_changes_between_members_as_percent_of_their_mean_size": 29.0}}}]}